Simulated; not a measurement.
{"formula": "Y8CAs4S3", "space_group": "R-3m", "property": "orbital make-up of the electronic states", "method": {"name": "r²SCAN, with Löwdin's projections of the states", "program": "our DFT code", "known_error": "In our tests on 61 crystals, our DFT code and VASP agreed within 0.05 eV on a centre and 1 point on a share nine times in ten, but another choice of orbitals often changes a share by 10 to 60% of itself, and typically moves a centre by 0.1 eV, or by 0.3 for an early metal's d and 0.7 for a metal's p."}, "notes": ["Our DFT code projects the states on free atoms' orbitals, made orthogonal by Löwdin's method, and our own script averages over energy, so counts and shares are approximate.", "A shell's centre is the mean energy of the middle 80% of its filled states, over all its element's atoms, and its marks are the means around their 10% and 90% points. Its count includes its share of the bonds, so a formally empty shell has one too.", "Energies are from the Fermi level, and states are counted down to −17 eV. A shell may have gaps between its marks, so its centre is a mean and needn't be a level. Weight in a distant band can pull a mark far out, and the centre too.", "Densities of states are of both spins, and are converged to about 5%, except beside narrow peaks and in dips. Those at the Fermi level are averaged over about 0.1 eV, so beside a steep edge they take in its tail.", "The rest of the states lies in shells that aren't named, such as most elements' outer s, or in no orbital, as between the atoms. Most metals' empty p shells aren't projected on, so their neighbours' counts and shares take in part of that weight.", "The d shell of Y is wide enough to take in part of the neighbours' states, so its weight in the filled states and at the Fermi level can be too high."], "values": {"filled_shells": {"Y 4d": {"electrons_per_atom": 2.0, "centre_eV": null, "lower_mark_eV": null, "upper_mark_eV": -1.0}, "C 2p": {"electrons_per_atom": 3.4, "centre_eV": -1.96, "lower_mark_eV": -2.8, "upper_mark_eV": -1.3}, "As 4s": {"electrons_per_atom": 1.5, "centre_eV": -11.05, "lower_mark_eV": -11.5, "upper_mark_eV": -10.1}, "As 4p": {"electrons_per_atom": 4.0, "centre_eV": -2.91, "lower_mark_eV": -4.2, "upper_mark_eV": -1.7}, "S 3p": {"electrons_per_atom": 4.7, "centre_eV": -5.12, "lower_mark_eV": -5.8, "upper_mark_eV": -3.7}}, "states_at_the_fermi_level_per_eV_per_atom": 0.21, "mean_states_per_eV_per_atom_in_ranges_from_the_fermi_level": {"−1.5 to 0 eV": 0.17, "−0.3 to 0 eV": 0.17, "0 to 0.3 eV": 0.27, "0 to 1.5 eV": 0.36}, "shares_at_the_fermi_level_percent": {"Y 4d": 78, "As 4p": 9, "S 3p": 4, "C 2p": 3, "the rest": 5}, "states_at_the_fermi_level_per_eV_per_atom_of_its_element": {"Y 4d": 0.32, "C 2p": 0.087, "As 4s": 0.002, "As 4p": 0.077, "S 3p": 0.047}}, "structure": {"cell": {"a": 7.976, "c": 19.46}, "sites": [["Y", "6c", 0, 0, 0.2499], ["Y", "18h", 0.1566, 0.8434, 0.0783], ["C", "3a", 0, 0, 0], ["As", "3b", 0, 0, 0.5], ["As", "9d", 0.5, 0, 0.5], ["S", "9e", 0.5, 0, 0]], "relaxed_in": "r²SCAN", "starting_structure": "a calculated one from the Alexandria database"}, "ground_state": {"method": "r²SCAN", "program": "our DFT code", "energy_above_hull_meV_per_atom": 61, "magnetic_order": "none"}, "notes_on_the_results": {"notes": ["Part of Y 4d lies far down, among the s bands, which pull its lower mark down to −10.0 eV, and can pull its centre too, which comes out at −3.65 eV, so neither is given as a value.", "Within 1.5 eV of the Fermi level the density of states, per eV and atom and averaged over about 0.1 eV, is highest (0.53) at the upper end of that range. Within 1.5 eV of the Fermi level it is lowest (0.062) at −0.90 eV."]}, "run_times": {"this_property": ["Our DFT code, r²SCAN single point with density of states (16 atoms, 6×6×6 k-mesh, 10×10×10 k-mesh for the density of states): 27 s on 16 vCPUs (AMD EPYC)."]}}